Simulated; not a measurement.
{"formula": "Na3RaAs2", "space_group": "Immm", "property": "electric field gradients and quadrupole couplings", "method": {"name": "r²SCAN+rVV10", "program": "dft", "known_error": "In our tests on 74 crystals, 83 quadrupole couplings of various elements lay typically 10% from the measured ones, and within 25% four times in five, though small ones can be far off."}, "notes": ["The gradients are for atoms at rest. Vzz is the tensor's principal value of largest size. A coupling is the size of eQVzz/h, for the isotope's tabulated quadrupole moment Q (Stone, IAEA, INDC(NDS)-0833, 2021). A site's number counts its element's sites in the structure's order.", "We haven't compared a gradient at Ra with measurement, so the known error doesn't cover it.", "The values leave out spin–orbit coupling.", "The remaining notes are on the crystal's structure and ground state.", "Nearly all the compounds of Ra from which the hull is built are copies of like elements' compounds, so a missing competing phase is likelier than usual.", "The gap in r²SCAN+rVV10 is typically 20 to 30% too narrow, by our tests."], "caution": "Some of these results are doubtful; see the notes after them.", "values": {"sites": {"Na1": {"Vzz_1e21_V_per_m2": -0.48, "asymmetry": 0.16, "isotope": "23Na", "quadrupole_coupling_size_MHz": 1.22, "highest_NQR_line_MHz": 0.612}, "Na2": {"Vzz_1e21_V_per_m2": 1.31, "asymmetry": 0.14, "isotope": "23Na", "quadrupole_coupling_size_MHz": 3.29, "highest_NQR_line_MHz": 1.65}, "Ra": {"Vzz_1e21_V_per_m2": 28.2, "asymmetry": 0.45}, "As1": {"Vzz_1e21_V_per_m2": 30.2, "asymmetry": 0.07, "Vzz_axis": "along b (towards a neighbouring As)", "isotope": "75As", "quadrupole_coupling_size_MHz": 227, "highest_NQR_line_MHz": 114}, "As2": {"Vzz_1e21_V_per_m2": -8.28, "asymmetry": 0.91, "Vzz_axis": "along a", "isotope": "75As", "quadrupole_coupling_size_MHz": 62.2, "highest_NQR_line_MHz": 35.1}}}, "structure": {"cell": {"a": 4.839, "b": 8.993, "c": 15.418}, "sites": [["Na", "4g", 0, 0.34, 0], ["Na", "8l", 0, 0.1831, 0.341], ["Ra", "4i", 0, 0, 0.1391], ["As", "4h", 0, 0.3612, 0.5], ["As", "4j", 0.5, 0, 0.3124]], "relaxed_in": "r²SCAN+rVV10", "starting_structure": "a guess, made by putting other elements into another crystal's structure, with its cell estimated from like compounds, by learned potentials and a fit to DFT's volumes"}, "ground_state": {"method": "r²SCAN+rVV10", "program": "dft", "energy_above_hull_meV_per_atom": 40, "magnetic_order": "none"}, "notes_on_the_results": {"notes": ["By Löwdin's projections, As1's p orbital along the axis of Vzz holds 1.01 electrons, and the two across it 1.51 each on average; As2's p orbital along the axis of Vzz holds 1.54 electrons, and the two across it 1.47 each on average. These counts move charge from anions to cations, so they compare only between sites with like neighbours, and to about 0.03 electron. In our tests such counts followed large changes of a gradient, but not always those of about 10%.", "Where the asymmetry is near 1, Vzz's sign and axis say little."]}, "run_times": {"this_property": ["r²SCAN+rVV10 single point with electric field gradients (12 atoms, 120 k-points): 69 s on 4 vCPUs (Intel Xeon).", "r²SCAN+rVV10 single point (12 atoms, 120 k-points): 87 s on 4 vCPUs (Intel Xeon).", "Together these used 10 vCPU-minutes."]}}